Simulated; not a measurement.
{"formula": "C18H13Br", "space_group": "P-1", "property": "band gap", "method": {"name": "HSE06, without phonons or spin–orbit coupling, but for the values that name the coupling", "program": "dft", "known_error": "In our tests on crystals of molecules or rare-gas atoms, HSE06's gap was 2 to 4.6 eV narrower than our G₀W₀'s and 3.8 narrower than one measured band gap, though 0.3 above one edge of absorption."}, "notes": ["Coordinates of k are in the reciprocal axes of the conventional cell."], "values": {"band_gap_eV": 4.12, "gap_type": "indirect, but nearly direct", "valence_top_at": "zone-boundary point k = (0.5, 0.5, 0.5)", "conduction_bottom_at": "zone-boundary point k = (0.5, 0, 0.5)", "least_direct_gap_eV": 4.13, "least_direct_gap_at": "zone-boundary point k = (0.5, 0.5, 0.5)", "band_gap_with_spin_orbit_eV": 4.12}, "structure": {"cell": {"a": 6.967, "b": 9.59, "c": 10.211, "alpha": 83.56, "beta": 80.14, "gamma": 77.77}, "sites": [["C", "2i", 0.0101, 0.1771, 0.4424], ["C", "2i", 0.0501, 0.8361, 0.6779], ["C", "2i", 0.0756, 0.7049, 0.4851], ["C", "2i", 0.1953, 0.7295, 0.7286], ["C", "2i", 0.2134, 0.1135, 0.8608], ["C", "2i", 0.2238, 0.6005, 0.5328], ["C", "2i", 0.2275, 0.6071, 0.9502], ["C", "2i", 0.2427, 0.2353, 0.7789], ["C", "2i", 0.2418, 0.7303, 0.8646], ["C", "2i", 0.258, 0.6023, 0.0811], ["C", "2i", 0.2824, 0.6124, 0.6538], ["C", "2i", 0.2898, 0.8484, 0.9132], ["C", "2i", 0.3022, 0.718, 0.1313], ["C", "2i", 0.3202, 0.9786, 0.8265], ["C", "2i", 0.3181, 0.84, 0.0463], ["C", "2i", 0.3828, 0.2244, 0.664], ["C", "2i", 0.4616, 0.9688, 0.711], ["C", "2i", 0.4945, 0.0913, 0.6314], ["H", "2i", 0.0198, 0.0726, 0.2651], ["H", "2i", 0.026, 0.6942, 0.3924], ["H", "2i", 0.1254, 0.0955, 0.4798], ["H", "2i", 0.1042, 0.1224, 0.9505], ["H", "2i", 0.1549, 0.339, 0.8042], ["H", "2i", 0.1877, 0.5167, 0.9143], ["H", "2i", 0.291, 0.509, 0.4757], ["H", "2i", 0.3247, 0.7143, 0.2339], ["H", "2i", 0.3577, 0.93, 0.0837], ["H", "2i", 0.407, 0.3188, 0.5999], ["H", "2i", 0.3959, 0.5302, 0.6926], ["H", "2i", 0.3939, 0.916, 0.457], ["H", "2i", 0.4533, 0.1354, 0.3152], ["Br", "2i", 0.228, 0.4345, 0.1947]], "relaxed_in": "r²SCAN+rVV10", "starting_structure": "a measured one from the Crystallography Open Database"}, "ground_state": {"method": "r²SCAN+rVV10", "program": "dft", "energy_above_hull_meV_per_atom": 161, "band_gap_eV": 3.42, "magnetic_order": "none"}, "notes_on_the_results": {"notes": ["Spin–orbit coupling doesn't change the gap in r²SCAN on this structure, and so is taken not to change HSE06's.", "The remaining notes are on the crystal's structure and ground state.", "Its volume ends 8% smaller than in the measured structure from which it began. The calculation leaves out thermal and zero-point expansion."]}, "run_times": {"this_property": ["HSE06 single point with band energies (64 atoms, 12 k-points, bands at 6 k-points): 36 s on 32 vCPUs (Intel Xeon).", "r²SCAN single point, 2 runs (64 atoms): 5 s (18 k-points) and 12 s (60 k-points) on 16 vCPUs (AMD EPYC).", "r²SCAN single point with band energies, 2 runs (64 atoms, 18 k-points): 12 s (bands at 46 k-points) and 15 s (bands at 81 k-points) on 16 vCPUs (AMD EPYC).", "r²SCAN+SOC single point with band energies (64 atoms, 18 k-points, with a search for the band edges over many further k-points): 26 s on 16 vCPUs (Intel Xeon).", "Together these used 38 vCPU-minutes.", "Of these, the runs added for a study of the band edges with spin–orbit coupling (methods run: r²SCAN, r²SCAN+SOC) used 19 vCPU-minutes.", "A calculation may also rest on runs that weren't added for it."]}}